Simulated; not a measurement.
{"formula": "TlIn2SnBr5", "space_group": "Cmc2_1", "property": "orbital make-up of the electronic states", "method": {"name": "r²SCAN+rVV10, with Löwdin's projections of the states", "program": "our DFT code", "known_error": "In our tests on 61 crystals, our DFT code and VASP agreed within 0.05 eV on a centre and 1 point on a share nine times in ten, but another choice of orbitals often changes a share by 10 to 60% of itself, and typically moves a centre by 0.1 eV, or by 0.3 for an early metal's d and 0.7 for a metal's p."}, "notes": ["Our DFT code projects the states on free atoms' orbitals, made orthogonal by Löwdin's method, and our own script averages over energy, so counts and shares are approximate.", "A shell's centre is the mean energy of the middle 80% of its filled states, over all its element's atoms, and its marks are the means around their 10% and 90% points. Its count includes its share of the bonds, so a formally empty shell has one too.", "Energies are from the valence-band top, and states are counted down to −17 eV. A shell may have gaps between its marks, so its centre is a mean and needn't be a level. Weight in a distant band can pull a mark far out, and the centre too.", "The shares of the highest filled and the lowest empty state are means over any states that are degenerate with them. Those within 0.3 eV can differ, since a flatter band nearby can outweigh that state.", "The rest of the states lies in shells that aren't named, such as most elements' outer s, or in no orbital, as between the atoms.", "These states are calculated without spin–orbit coupling, which would split Br 4p, In 5p, Sn 5p and Tl 6p.", "The remaining notes are on the crystal's structure and ground state.", "Without spin–orbit coupling, the gap in r²SCAN+rVV10 of a halide of Tl or Pb is typically about 10% too narrow.", "With spin–orbit coupling a gap in r²SCAN+rVV10 is usually too narrow, so it needn't be nearer the real one than the gap without."], "caution": "The crystal's structure or ground state is in some doubt; see the notes after the results.", "structure": {"cell": {"a": 4.241, "b": 19.153, "c": 16.066}, "sites": [["Tl", "4a", 0, 0.0536, 0], ["In", "4a", 0, 0.3609, 0.1697], ["In", "4a", 0, 0.4326, 0.7896], ["Sn", "4a", 0, 0.2546, 0.4041], ["Br", "4a", 0, 0.0184, 0.6808], ["Br", "4a", 0, 0.1074, 0.4413], ["Br", "4a", 0, 0.2219, 0.0301], ["Br", "4a", 0, 0.2523, 0.7698], ["Br", "4a", 0, 0.4124, 0.3607]], "relaxed_in": "r²SCAN+rVV10", "starting_structure": "a calculated one from the Alexandria database"}, "values": {"filled_shells": {"Tl 6s": {"electrons_per_atom": 1.9, "centre_eV": -4.46, "lower_mark_eV": -5.7, "upper_mark_eV": -1.1}, "Tl 6p": {"electrons_per_atom": 0.8, "centre_eV": null, "lower_mark_eV": null, "upper_mark_eV": -1.7}, "In 5s": {"electrons_per_atom": 1.9, "centre_eV": -2.63, "lower_mark_eV": -4.8, "upper_mark_eV": -0.4}, "In 5p": {"electrons_per_atom": 0.8, "centre_eV": null, "lower_mark_eV": null, "upper_mark_eV": -1.2}, "Sn 5s": {"electrons_per_atom": 2.0, "centre_eV": -5.37, "lower_mark_eV": -7.3, "upper_mark_eV": -0.6}, "Sn 5p": {"electrons_per_atom": 1.4, "centre_eV": null, "lower_mark_eV": null, "upper_mark_eV": -2.6}, "Br 4p": {"electrons_per_atom": 5.3, "centre_eV": -2.63, "lower_mark_eV": -4.4, "upper_mark_eV": -1.0}}, "shares_within_0.3_eV_of_the_valence_band_top_percent": {"Br 4p": 50, "In 5s": 41, "In 5p": 3, "Sn 5s": 1, "Sn 5p": 1, "Tl 6s": 1, "Tl 6p": 1, "the rest": 1}, "shares_within_0.3_eV_of_the_conduction_band_bottom_percent": {"Tl 6p": 41, "In 5p": 24, "Sn 5p": 17, "Br 4p": 8, "In 5s": 1, "the rest": 10}, "shares_of_the_highest_filled_state_percent": {"Br 4p": 50, "In 5s": 45, "In 5p": 2, "Sn 5p": 1, "Tl 6s": 1, "the rest": 1}, "shares_of_the_lowest_empty_state_percent": {"Sn 5p": 39, "In 5p": 27, "Tl 6p": 18, "Br 4p": 2, "In 5s": 1, "the rest": 14}}, "ground_state": {"method": "r²SCAN+rVV10", "program": "our DFT code", "energy_above_hull_meV_per_atom": 98, "magnetic_order": "none"}, "notes_on_the_results": {"notes": ["Part of Tl 6p lies far down, among the s bands, which pull its lower mark down to −14.9 eV, and can pull its centre too, which comes out at −4.72 eV, so neither is given as a value.", "Part of In 5p lies far down, among the s bands, which pull its lower mark down to −14.9 eV, and can pull its centre too, which comes out at −4.48 eV, so neither is given as a value.", "Part of Sn 5p lies far down, among the s bands, which pull its lower mark down to −14.0 eV, and can pull its centre too, which comes out at −4.50 eV, so neither is given as a value.", "The remaining notes are on the crystal's structure and ground state.", "The crystal's relaxation moved far from the starting structure."]}, "run_times": {"this_property": ["Our DFT code, r²SCAN+rVV10 single point with density of states (18 atoms, 108 k-points, 784-point k-mesh for the density of states): 4.1 min on 16 vCPUs (Intel Xeon)."]}}